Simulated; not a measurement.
{"fragment": "Al(CH3CH(CH2)CH3)3F", "formula": "AlC12H27F", "abbreviations": {"CH3CH(CH2)CH3": "isobutyl, C4H9"}, "face": "RuAl(100)", "about": "Part of a network of reactions for the thermal atomic layer deposition of RuAl on itself. The slab was cut from the crystal at rev-vdW-DF2's lattice (a = 2.993 Å), and is 8.8 Å thick, with its lowest 57% of atoms held and Al outermost. In rev-vdW-DF2 it had the lowest surface energy of 8 endings of 5 low-index faces that aren't polar, each in its smallest cell, at chemical potentials midway between those of the film's equilibria with its two neighbouring solids. In rev-vdW-DF2's tests of this slab with Cl, CO and an adatom, a finer k-mesh than the energies' moved an energy of adsorption by up to 0.02 eV (0.9%), a wider cell (where the site was the same) by 0.02 eV (0.9%), and more held layers by 0.02 eV (1.2%), where the percentages are of those energies' mean size.", "method": "Plane-wave PAW DFT. rev-vdW-DF2 made the structures and vibrations, from starts that learned potentials proposed, and r²SCAN+rVV10, optB88-vdW and RPBE are single points on those structures. optB88-vdW is close kin to rev-vdW-DF2, so their agreement shows little, and RPBE has no dispersion, so it binds large fragments too weakly. A star marks what is adsorbed. Each fragment is alone in its cell on a clean face, where a film that grows is crowded and rough. Energies are electronic, with no zero-point energy unless they say so. The slab is Al72Ru54, with its lowest 72 atoms held, in a cell of 1.61 nm² by 30 Å, with a dipole correction. Its k-mesh is 2×2 shifted for structures and 3×3 for energies, which are extrapolated from a Gaussian smearing of 0.2 eV. Each energy had a search for lower electronic states. rev-vdW-DF2's also tested for a magnet, and the other methods have spin only where it found one. Free molecules and solids were relaxed in rev-vdW-DF2 too, in cells and meshes of their own, and each method has one cutoff for them and the slab. Atoms count as bonded within 1.22 times the sum of their covalent radii plus 0.1 Å, and hollows of different stacking aren't told apart. Wavenumbers are with the slab held still, so by the reduced mass the stretch of a bond to one of its atoms is too low, by up to about half where that atom is much the lighter.", "search": "The learned potential PET-MAD relaxed 112 starts, which were made by docking it at random sites. It then tried 96 changes to the lowest. Another learned potential relaxed 144 more starts. DFT relaxed 4 of the proposed structures.", "known_errors": ["Against 9 binding energies of H, O and small molecules on Ru, Rh and Ir, derived from measurements, the mean absolute error was 0.33 eV (29% of the mean size) in rev-vdW-DF2, 0.49 (43%) in r²SCAN+rVV10, 0.33 (29%) in optB88-vdW and 0.29 (25%) in RPBE. In rev-vdW-DF2, all of them were too strong. RPBE's error is mostly that of NH₃ and two alkanes, which it binds too weakly or not at all. In rev-vdW-DF2, 7 differences between them of over 0.2 eV (0.61 on average) were 25% off, and 100% had the right sign. So rev-vdW-DF2 missed our pass mark (0.2 eV and 25%, with differences under 50% off and 85% right in sign). Trends between faces are barely tested. No measured case had a halogen, a precursor or a large ligand, or was on Mo or a compound.", "In all 26 whole reactions that were checked against tabulated enthalpies (of metal halides, carbonyls and RuO₄), all four methods put the way from the gaseous precursor to the film too far uphill, by a mean 1.6 to 1.9 eV a molecule (47% to 57% of the mean size). Their spread doesn't show this error, and how it's shared among the steps is unknown.", "A random 75 early fragments were searched again, about three times as hard and from another seed. In rev-vdW-DF2 that found a state over 0.1 eV lower (3% of a mean formation energy) in 6 of them, by at most 0.8 eV. The larger ones among them had had about 50 to 65 starts on PET-MAD, where later ones have 112."], "first_starts_that_became_something_else_on_PET-MAD": {"Al(CH3CH(CH2)CH3)2F* + CH3CH(CH2)CH3*": 14}, "formation_energy_eV": {"reaction": "Al(solid) + 12 CH4(g) + HF(g) → Al(CH3CH(CH2)CH3)3F* + 11 H2(g)", "rev-vdW-DF2": 3.73, "r²SCAN+rVV10": 4.46, "optB88-vdW": 3.15, "RPBE": 7.45, "range": "4.30 eV, 92% of their mean size (1.31 eV without RPBE)", "signs": "agree"}, "in_rev-vdW-DF2": {"bonded": "F to 1 Al", "bonds_to_the_slab_Å": {"F41–Al(s)": [1.84]}, "own_bonds_Å": {"Al1–C2": 2.0, "C2–C5": 1.53, "C5–C7": 1.53, "C5–C11": 1.53, "Al1–C15": 1.99, "C15–C18": 1.54, "C18–C20": 1.53, "C18–C24": 1.53, "Al1–C28": 2.04, "C28–C31": 1.53, "C31–C33": 1.53, "C31–C37": 1.53, "Al1–F41": 1.87}, "bader_charge_e": -1.12, "bader_charges_e": {"Al1": 2.32, "C2": -0.63, "C5": 0.09, "C7": 0.01, "C11": 0.02, "C15": -0.65, "C18": 0.09, "C20": 0.0, "C24": 0.02, "C28": -0.65, "C31": 0.09, "C33": 0.02, "C37": 0.03, "F41": -0.96}, "work_function_eV": {"clean": 3.39, "with_it": 3.71}, "largest_move_of_a_slab_atom_Å": 0.15, "poses_and_their_eV_above_it_on_the_structures_mesh": [["F to 1 Al", 0.0], ["F to 1 Al", 0.17]], "structure_Å": "Al1 0.00 0.00 3.55; C2 -1.49 1.27 3.98; H3 -1.16 2.30 3.75; H4 -1.67 1.26 5.07; C5 -2.84 1.04 3.28; H6 -2.65 1.03 2.17; C7 -3.85 2.17 3.53; H8 -4.09 2.22 4.61; H9 -4.79 2.00 2.98; H10 -3.43 3.14 3.23; C11 -3.46 -0.32 3.62; H12 -3.66 -0.39 4.70; H13 -4.42 -0.47 3.10; H14 -2.79 -1.15 3.35; C15 0.29 -1.55 4.77; H16 1.11 -1.35 5.49; H17 -0.62 -1.64 5.39; C18 0.55 -2.92 4.10; H19 -0.24 -3.10 3.34; C20 1.89 -2.93 3.36; H21 1.94 -2.14 2.59; H22 2.09 -3.90 2.88; H23 2.73 -2.73 4.06; C24 0.50 -4.08 5.10; H25 -0.47 -4.11 5.61; H26 0.66 -5.05 4.60; H27 1.28 -3.96 5.87; C28 1.56 0.98 2.68; H29 0.96 1.70 2.08; H30 1.97 0.18 2.02; C31 2.70 1.71 3.38; H32 3.29 2.29 2.63; C33 3.66 0.72 4.04; H34 4.08 0.02 3.30; H35 3.15 0.13 4.81; H36 4.51 1.25 4.52; C37 2.16 2.73 4.39; H38 1.60 2.22 5.20; H39 2.97 3.31 4.85; H40 1.47 3.44 3.91; F41 -0.54 -0.85 1.98; Al(s) -0.49 -0.92 0.15"}, "run_times": ["a search for a fragment's poses with the learned potential PET-MAD (167 atoms): 3,153 s on 16 vCPUs (Intel Xeon).", "relaxations with a learned potential, and not DFT (167 atoms): 50 s on one shared H100.", "rev-vdW-DF2 relaxation of a slab, 5 runs (126 to 167 atoms): 84 to 749 s each on 16 vCPUs (AMD EPYC, Intel Xeon).", "rev-vdW-DF2 single point on a slab, with a search for lower electronic states, 3 runs (126 to 167 atoms): 59 to 1,088 s each on 16 vCPUs (AMD EPYC, Intel Xeon).", "r²SCAN+rVV10 single point on a slab, with a search for lower electronic states, 2 runs (126 to 167 atoms): 273 to 402 s each on 16 vCPUs (AMD EPYC, Intel Xeon).", "optB88-vdW single point on a slab, with a search for lower electronic states, 2 runs (126 to 167 atoms): 100 to 113 s each on 16 vCPUs (AMD EPYC).", "RPBE single point on a slab, with a search for lower electronic states, 2 runs (126 to 167 atoms): 68 to 291 s each on 16 vCPUs (AMD EPYC, Intel Xeon).", "rev-vdW-DF2 force constants of an adsorbate by finite differences in the DFT code, 7 runs (167 atoms): 1,104 to 4,063 s each on 16 vCPUs (AMD EPYC, Intel Xeon)."]}